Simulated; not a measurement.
{"title": "Dissociative adsorption, on bare Ir(111): RuCp₂ dissociates at a C–H bond of a ring", "sort": "dissociative adsorption", "process": "Steps of this sort occur in chemical vapour and atomic layer deposition. These molecules and this surface are one of many combinations that were calculated for comparison, and need not be a working process.", "equation": "RuCp₂ → C₁₀H₉Ru* + H*", "notation": "A star marks what is bound to the surface. Cp is cyclopentadienyl.", "surface": "bare Ir(111)", "molecules": ["RuCp₂, bis(cyclopentadienyl)ruthenium"], "series": [{"series": "on several surfaces: RuCp₂ dissociates at a C–H bond of a ring", "what_changes": "the surface", "here": "bare Ir(111)"}], "method": {"slab": "The slab was cut from the bulk crystal, with 4 atomic layers. The lowest 2 are held at the bulk's places. The cell has r²SCAN+rVV10's own lattice constants. For this record DFT relaxed all but the 32 held atoms of the slab's 64 (Ir₆₄), in a periodic cell of 10.84 by 10.84 Å at 120° (1.02 nm²) that is 25 Å high.", "dft": "Plane-wave PAW DFT in our DFT code, with a cutoff of 570 eV (around which the plane waves fade out), a 3×3 mesh of k-points shifted from Γ by 0.5 and 0.5 of a step, Gaussian smearing of 0.2 eV and a dipole correction. Each gas is one molecule in a box, at the same cutoff. Structures were converged on r²SCAN+rVV10's own forces, to 0.03 eV/Å unless a doubt says otherwise, by our optimiser, in which a learned potential only chooses the next point. Each energy is then a single point with a search for lower electronic states, magnetic ones included. The values in rev-vdW-DF2 and RPBE are such single points on r²SCAN+rVV10's structures, and not those methods' own minima or saddles. RPBE has no dispersion term, so can put a state that dispersion binds, as it does a large adsorbed molecule, far too high.", "search": "Paths were searched with the potential PET-MAD (PET-MAD-S 1.6, learned from r²SCAN without spin), with D3(BJ) added. From 2 choices of reacting atoms it relaxed 224 poses with the bonds half made, tried to climb from 32 of them to saddles, and drove the bonds from 20 other starts, and found 51 paths, repeats included. The choices were of these sorts: over one Ir atom; with the molecule's H brought to an Ir atom bonded to nine Ir, and its C to an Ir atom bonded to nine Ir. A second learned potential made 172 further searches for saddles and relaxed 200 poses of the adsorbed gas. 6 of the lowest paths were then tried in DFT. The record gives one that runs downhill from the gas if there is one, and otherwise the lowest, preferring those without side reactions. Each saddle has a negative curvature in DFT, and was followed down on both sides. A lower path, or another reaction altogether, may exist. Any barrier between the gas and the path's start wasn't searched for in DFT.", "zero_point_terms": "They are harmonic, from the vibrations of 9 atoms at and around the reacting bonds, with all the others held. Each is for r²SCAN+rVV10's own states, and needn't suit a method whose value is between others. None is given for a value whose free molecule isn't wholly among those atoms. ", "warnings": "The optimiser's points go through the program's interface for dynamics, which can warn of a trajectory's energy whenever the search jumps to an unrelated structure. A real change of electronic state at a given structure shows against its single point, and is then listed as a doubt."}, "known_errors": ["This sort of step missed our check against measurements. Against 10 barriers from the gas to the dissociation of H₂, CH₄ and NH₃ on elemental metals, derived from experiments, r²SCAN+rVV10 was off by 0.34 eV on average (55% of their mean size), and too low in 9. Of 24 differences over 0.3 eV between those cases, r²SCAN+rVV10 had the right sign in 24, and was off by 0.26 eV (35%) on average. Most of the references are for a rigid face, where ours relaxes. That of H₂ on Ru is on the way in from the gas, where ours is a later saddle. No precursor was checked.", "In 97 random steps of this kind, searched with one potential, a second search with twice the tries found a path more than 0.1 eV lower, or one with no barrier, in 16, where barriers averaged 0.9 eV. Three slower ones hadn't ended, and neither search can find a mechanism that wasn't among its routes.", "On our structures, mostly of non-metals, VASP's single points repeated 133 of r²SCAN+rVV10's barriers to 0.008 eV on average (1% of their mean size), and 159 reaction energies to 0.012 eV (1%). A finer k-mesh moved such values by under 0.01 eV on average (under 1%), and by 0.17 eV at most.", "Energies are electronic ones, extrapolated to no smearing, with no zero-point, thermal or entropy terms and no spin–orbit coupling. They hold for this slab and coverage, and the slab's size wasn't varied for this case."], "doubts": ["Some of these results are doubtful; see the notes after them."], "reacting_bonds": {"site_and_mechanism": "with the molecule's H brought to an Ir atom bonded to nine Ir, and its C to an Ir atom bonded to nine Ir", "bonds_to_break": ["H71–C66"], "pairs_that_the_search_drew_together": ["H71–Ir52", "C66–Ir51"]}, "outcome": "One saddle was found on the path.", "values": [{"quantity": "barrier", "definition": "The energy of the saddle less that of the adsorbed complex. The path itself starts 0.12 eV above the latter, and no barrier between those two was calculated.", "eV": {"r²SCAN+rVV10": 0.2, "rev-vdW-DF2": 0.17, "RPBE": 0.07}, "agreement": "The slab's 2 methods with dispersion span 0.03 eV, or 15% of r²SCAN+rVV10's value.", "zero_point_term_to_add_eV": {"r²SCAN+rVV10": -0.04}}, {"quantity": "saddle's energy from the gas", "definition": "The energy of the saddle less that of the reactants apart. It's negative where the saddle lies below the gas's level.", "eV": {"rev-vdW-DF2": -0.53, "RPBE": 0.51}}, {"quantity": "reverse barrier", "definition": "The energy of the saddle less that of the path's end.", "eV": {"r²SCAN+rVV10": 0.75, "rev-vdW-DF2": 0.64, "RPBE": 0.04}, "agreement": "The slab's 2 methods with dispersion span 0.11 eV, or 15% of r²SCAN+rVV10's value.", "zero_point_term_to_add_eV": {"r²SCAN+rVV10": 0.13}}, {"quantity": "largest rise", "definition": "Each method's own largest rise from one state to a later one, between the reactants and the products, among the states that it calculated. In r²SCAN+rVV10 it's from the adsorbed complex to the saddle.", "eV": {"r²SCAN+rVV10": 0.2, "rev-vdW-DF2": 0.17, "RPBE": 0.51}, "agreement": "The slab's 2 methods with dispersion span 0.03 eV, or 15% of r²SCAN+rVV10's value.", "zero_point_term_to_add_eV": {"r²SCAN+rVV10": -0.04}}, {"quantity": "adsorption energy", "definition": "The energy of the adsorbed complex less that of the reactants apart. It's negative where the gas binds, before it reacts. Only places near the reacting sites were searched.", "eV": {"r²SCAN+rVV10": -0.96, "rev-vdW-DF2": -0.7, "RPBE": 0.44}, "agreement": "The slab's 2 methods with dispersion agree on the sign, and span 0.26 eV, or 27% of r²SCAN+rVV10's value. RPBE, without dispersion, has the opposite sign to r²SCAN+rVV10."}, {"quantity": "reaction energy", "definition": "The energy of the path's end less that of the reactants apart. It's negative where the step releases energy. The product is the minimum in which this path ends, and may not be the lowest.", "eV": {"r²SCAN+rVV10": -1.51, "rev-vdW-DF2": -1.17, "RPBE": 0.47}, "agreement": "The slab's 2 methods with dispersion agree on the sign, and span 0.34 eV, or 23% of r²SCAN+rVV10's value. RPBE, without dispersion, has the opposite sign to r²SCAN+rVV10."}, {"quantity": "reaction energy to the lowest product found", "definition": "The same equation's energy, to the lowest product of a separate search over sites and conformers, which a learned potential proposed and DFT relaxed. No path to that product was calculated. This case's series take this value. Its route or site, before it relaxed: with the molecule's H brought to an Ir atom bonded to nine Ir, and its C to an Ir atom bonded to nine Ir. In it C66 is bonded to C70, C67, Ir51, Ir62 and Ru65; H71 is bonded to Ir56, Ir51 and Ir52. It's the lower of the two in r²SCAN+rVV10, but in RPBE the product of the plain reaction energy lies lower.", "eV": {"r²SCAN+rVV10": -1.64, "rev-vdW-DF2": -1.19, "RPBE": 0.68}, "agreement": "The slab's 2 methods with dispersion agree on the sign, and span 0.45 eV, or 27% of r²SCAN+rVV10's value. RPBE, without dispersion, has the opposite sign to r²SCAN+rVV10."}], "notes": ["Where two minima follow each other on the path, the saddle between them wasn't located. They can differ in conformation or in bonding.", "The first search's path had its top at -0.76 eV from the reactants apart in r²SCAN+rVV10, and a saddle at which none of the step's bonds was clearly changing. So the search was repeated from another seed. That gave a path whose saddles and end reach -0.76 eV, and whose last energy, with any further reactions, is -1.50 eV. It was less sound or not clearly better, so this record gives the first. The first's last energy is -1.50 eV.", "No rate is given, since the barrier or the vibrations that were calculated don't support one."], "states": {"about": "All of these are r²SCAN+rVV10's, unless a key names another method. An atom's number is its place in the cell, and a bonded neighbour is any atom within about 1.3 times the sum of the covalent radii, which at a saddle can be a mere contact. Energies count from the surface before the step, with any arriving gas far away. An imaginary wavenumber is from DFT's curvature along a direction that the optimiser's model gave, so its size is a lower limit. Stiff vibrations are the harmonic ones above 1300 cm⁻¹, of the atoms around the reacting bonds alone. Where a molecule has no bound empty level, its LUMO is a state of its box. A d band's centre is taken from 10 eV below the Fermi level to 5 eV above. The dipole is the whole cell's, and is positive where its positive end is on top.", "in_order": [{"state": "the surface before the step", "is": "a minimum", "bonded_neighbours_Å": {"Ir51": "9 Ir at 2.68 to 2.71", "Ir52": "9 Ir at 2.68 to 2.71"}, "bader_charges_e": {"Ir51": -0.07, "Ir52": -0.07}, "work_function_eV": 5.63, "d_band_centres_from_the_fermi_level_eV": {"Ir51": -2.39, "Ir52": -2.39}, "dipole_e_Å": 0.01}, {"state": "the arriving gas", "is": "a molecule of RuC₁₀H₁₀", "lengths_Å": {"H71–C66": 1.08}, "stiff_vibrations_per_cm": [1384, 1389, 3216, 3227, 3237], "bonded_neighbours_Å": {"C66": "H71 1.08, C67 1.43, C70 1.43, Ru65 2.18", "H71": "C66 1.08"}, "bader_charges_e": {"C66": -0.11, "H71": 0.04}, "homo_lumo_gap_eV": {"r²SCAN+rVV10": 4.29}}, {"state": "the adsorbed complex", "is": "a minimum off the path, the lowest that was found with the gas whole, which may lie at another site", "energy_eV": -0.96, "lengths_Å": {"H71–C66": 1.08, "C69–Ir49": 2.97, "C66–Ir52": 2.98}, "stiff_vibrations_per_cm": [1361, 1364, 3202, 3215, 3226], "bonded_neighbours_Å": {"Ir49": "9 Ir at 2.68 to 2.73", "Ir52": "9 Ir at 2.68 to 2.73", "C66": "H71 1.08, C70 1.43, C67 1.43, Ru65 2.19", "C69": "H74 1.08, C70 1.43, C68 1.44, Ru65 2.19", "H71": "C66 1.08"}, "bader_charges_e": {"Ir49": -0.04, "Ir52": -0.04, "C66": -0.14, "C69": -0.14, "H71": 0.07, "sum over the atoms from the gas": 0.13}, "work_function_eV": 4.45, "dipole_e_Å": 0.67}, {"state": "the path's start", "is": "a minimum", "energy_eV": -0.84, "lengths_Å": {"H71–C66": 1.09, "H71–Ir52": 3.65, "C66–Ir51": 3.47}}, {"state": "intermediate 1", "is": "a minimum", "energy_eV": -0.88, "lengths_Å": {"H71–C66": 1.08, "H71–Ir52": 3.53, "C66–Ir51": 3.55}}, {"state": "the saddle", "is": "a saddle", "lengths_Å": {"H71–C66": 1.11, "H71–Ir52": 2.79, "C66–Ir51": 2.81}, "imaginary_wavenumber_per_cm": 42, "stiff_vibrations_per_cm": [1347, 1372, 2778, 3182, 3227], "bonded_neighbours_Å": {"Ir51": "9 Ir at 2.68 to 2.74", "Ir52": "9 Ir at 2.68 to 2.74", "C66": "H71 1.11, C67 1.43, C70 1.43, Ru65 2.15", "H71": "C66 1.11"}, "bader_charges_e": {"Ir51": -0.03, "Ir52": -0.09, "C66": -0.16, "H71": 0.03, "sum over the atoms from the gas": 0.13}, "work_function_eV": 4.48, "dipole_e_Å": 0.66}, {"state": "the path's end", "is": "a minimum", "energy_eV": -1.51, "lengths_Å": {"H71–C66": 2.42, "H71–Ir52": 1.73, "C66–Ir51": 1.99}, "stiff_vibrations_per_cm": [1355, 3178, 3192], "bonded_neighbours_Å": {"Ir51": "C66 1.99, 9 Ir at 2.72 to 2.78", "Ir52": "H71 1.73, 9 Ir at 2.72 to 2.74", "C66": "C70 1.44, C67 1.45, Ir51 1.99, Ru65 2.37", "H71": "Ir52 1.73, Ru65 1.90"}, "bader_charges_e": {"Ir51": 0.11, "Ir52": -0.05, "C66": -0.15, "H71": -0.09, "sum over the atoms from the gas": 0.18}, "work_function_eV": 3.57, "dipole_e_Å": 1.17, "other_bonds_since_the_reactants": "Ru65–H71 formed"}]}, "structures": {"about": "Positions in Å of the reacting groups and the atoms that hold them, with the vacuum along +z. The slab is periodic in its plane, so two bonded atoms may be printed a cell apart. The minima and saddles are r²SCAN+rVV10's.", "the path's start": "Ir51 2.71 1.56 12.57; Ir52 1.36 3.91 12.57; Ru65 3.17 3.70 17.00; C66 3.09 1.76 16.01; C67 2.62 1.62 17.35; C68 3.69 1.98 18.23; C69 4.82 2.34 17.43; C70 4.45 2.20 16.06; H71 2.52 1.55 15.11; H72 1.63 1.30 17.64; H73 3.65 1.99 19.31; H74 5.78 2.66 17.80; H75 5.09 2.39 15.21; C76 1.86 5.24 16.15; C77 3.21 5.70 16.09; C78 3.71 5.77 17.43; C79 2.66 5.36 18.31; C80 1.52 5.03 17.52; H81 1.21 5.09 15.30; H82 3.77 5.94 15.20; H83 4.70 6.08 17.72; H84 2.72 5.31 19.39; H85 0.57 4.69 17.89", "the saddle": "Ir51 2.72 1.55 12.60; Ir52 1.35 3.93 12.56; Ru65 2.73 3.23 16.95; C66 2.81 1.74 15.40; C67 2.00 1.23 16.46; C68 2.84 1.14 17.62; C69 4.15 1.58 17.26; C70 4.14 1.96 15.89; H71 2.37 2.16 14.47; H72 0.96 0.97 16.39; H73 2.53 0.79 18.59; H74 5.00 1.63 17.92; H75 4.97 2.34 15.32; C76 1.65 5.05 16.37; C77 3.04 5.36 16.56; C78 3.37 5.07 17.92; C79 2.19 4.58 18.57; C80 1.13 4.57 17.61; H81 1.10 5.15 15.44; H82 3.71 5.73 15.80; H83 4.34 5.20 18.37; H84 2.11 4.28 19.60; H85 0.12 4.25 17.78", "the path's end": "Ir51 2.72 1.56 12.71; Ir52 1.35 3.92 12.64; Ru65 2.02 3.39 16.14; C66 2.66 1.62 14.71; C67 1.55 1.30 15.57; C68 1.96 1.38 16.93; C69 3.31 1.86 16.94; C70 3.72 2.05 15.58; H71 1.47 3.70 14.35; H72 0.57 0.97 15.22; H73 1.36 1.14 17.79; H74 3.91 2.04 17.81; H75 4.69 2.40 15.26; C76 0.74 5.24 15.99; C77 2.12 5.61 16.00; C78 2.68 5.17 17.23; C79 1.65 4.50 17.96; C80 0.45 4.55 17.19; H81 0.05 5.42 15.18; H82 2.64 6.14 15.21; H83 3.71 5.30 17.54; H84 1.76 4.03 18.93; H85 -0.51 4.13 17.46"}, "notes_on_the_results": {"doubts": ["One of the potential's lowest adsorbed complexes reacted as DFT relaxed it, by this step or another, so there may be a way with no barrier, or a deeper well before the saddle.", "At the saddle none of the step's own bonds is clearly forming or breaking: each is either well beyond a bond's length or little changed by the unstable mode, in which H72 moves most. So it's either a very loose saddle or that of another motion on the way, such as a group's turning. Values that rest on it are this path's, and a better path may lie lower."]}, "run_times": ["search for the step's paths with the learned potential PET-MAD and D3(BJ), 2 runs (85 atoms): 2,026 to 5,577 s each on 16 vCPUs (AMD EPYC, Intel Xeon).", "first guesses at the step's saddles with the learned potential PET-MAD and D3(BJ), 2 runs (85 atoms): 396 to 439 s each on 16 vCPUs (AMD EPYC).", "searches for saddles and their ends with a learned potential, and not DFT, 6 runs (85 atoms): 19 to 108 s each on one shared H100.", "turning groups about their bonds, with no energies, 2 runs: 2 s each on 4 vCPUs (Intel Xeon).", "relaxations with a learned potential, and not DFT, 3 runs (85 atoms): 19 to 47 s each on one shared H100.", "checks of the proposed structures with the learned potential PET-MAD and D3(BJ), 3 runs (85 atoms): 21 to 233 s each on 8 vCPUs (AMD EPYC, Intel Xeon).", "r²SCAN+rVV10 relaxation in our DFT code, with the learned potential PET-MAD choosing the steps, 18 runs (64 to 85 atoms): 95 to 2,446 s each on 16 vCPUs (AMD EPYC, Intel Xeon).", "r²SCAN+rVV10 single point in our DFT code, with a search for lower electronic states, 25 runs (64 to 85 atoms): 545 to 3,810 s each on 16 vCPUs (AMD EPYC, Intel Xeon, Intel Xeon 6975P-C).", "r²SCAN+rVV10 relaxation of a molecule in our DFT code, with the learned potential PET-MAD choosing the steps (21 atoms): 27 s on 8 vCPUs (AMD EPYC).", "r²SCAN+rVV10 single point of a molecule in our DFT code, with a search for lower electronic states (21 atoms): 43 s on 8 vCPUs (AMD EPYC).", "r²SCAN+rVV10 search for saddles and their ends in our DFT code, with the learned potential PET-MAD choosing the steps, 2 runs (85 atoms): 42,718 to 54,854 s each on 16 vCPUs (AMD EPYC, Intel Xeon).", "search for the lowest product with the learned potential PET-MAD and D3(BJ) (85 atoms): 621 s on 16 vCPUs (AMD EPYC).", "rev-vdW-DF2 single point in our DFT code, with a search for lower electronic states, 4 runs (64 to 85 atoms): 251 to 443 s each on 16 vCPUs (AMD EPYC).", "RPBE single point in our DFT code, with a search for lower electronic states, 4 runs (64 to 85 atoms): 260 to 640 s each on 16 vCPUs (AMD EPYC, Intel Xeon 6975P-C).", "rev-vdW-DF2 single point of a molecule in our DFT code, with a search for lower electronic states (21 atoms): 36 s on 8 vCPUs (AMD EPYC).", "RPBE single point of a molecule in our DFT code, with a search for lower electronic states (21 atoms): 23 s on 8 vCPUs (AMD EPYC).", "rev-vdW-DF2 single points on 3 structures in our DFT code, with a search for lower electronic states, 2 runs (85 atoms): 1,411 to 2,435 s each on 16 vCPUs (AMD EPYC, Intel Xeon).", "RPBE single points on 3 structures in our DFT code, with a search for lower electronic states, 2 runs (85 atoms): 1,650 to 2,744 s each on 16 vCPUs (Intel Xeon).", "r²SCAN+rVV10 force constants by finite differences in our DFT code, 8 runs (64 to 85 atoms): 256 to 6,621 s each on 16 vCPUs (AMD EPYC, Intel Xeon).", "r²SCAN+rVV10 force constants by finite differences in our DFT code (21 atoms): 226 s on 8 vCPUs (AMD EPYC)."]}